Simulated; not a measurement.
{"material": "amorphous SiO₂/largely crystalline HfO₂ with an oxide layer of 75% Eu and 25% Ga", "family": "dipole layers between amorphous silica and largely crystalline hafnia", "design": {"dopant": "Ga", "codopant": "Eu", "share": 75}, "added_cations_1e14_per_cm2": {"Eu": 5.44, "Ga": 1.81}, "method": "Learned potentials made this structure. NEP89 quenched the two films, and PET-MAD relaxed them, and then, with every mass set to 25 u, melted the middle of the stack at 5000 K, held it at 3200 K for 4.5 ps, cooled it to 1400 K in 9 ps and then to 100 K, and relaxed it. r²SCAN in VASP at 420 eV (PAW, Γ point, dipole correction) then relaxed it for up to 12 steps, towards 0.12 eV/Å. Atoms tagged 0 stayed where the potentials put them, and those tagged 2 moved as one body. A threshold shift is the vacuum step of a blank, which is the same stack with a layer of HfO₂, less this stack's. The learned potential is poor for open 4f shells, so it melted Y in place of Eu, and only the DFT relaxation tells the two apart. There Eu is trivalent, with its 4f electrons held in the core, so their levels are left out of the gap. Our DFT code has no PAW file of Eu, Gd or Yb with 4f in the core, so VASP calculated these cells. The undoped ones are our DFT code's.", "check_against_measurements": "This method missed its check: for six elements, differences between mean shifts were 0.32 V off, where 0.25 was allowed and predicting no change gives 0.44. That supports a large change's direction, and not its size. The other quantities are unchecked. No measured shift was compared for Eu. No measured shift was compared for Ga.", "limits": "There is no silicon channel, gate metal or fixed charge, and the layer was put at the interface by hand. The potentials have no explicit long-range electrostatics. PET-MAD's energies favour large dipoles more than r²SCAN's do, so it probably exaggerates differences between layers. The slab's free faces can set its gap. The melt's height is fixed by an assumed volume for each oxide, which the added thickness mostly repeats.", "note": "This is one small glass. Its step scatters from glass to glass by 0.6 to 1.2 V, depending on the layer, so only the mean of many is a prediction. A state's shares are of its weight inside VASP's PAW spheres, and another division would give other shares.", "zero_of_the_shifts": "The blank only adds HfO₂ to HfO₂, which should shift nothing, yet its vacuum step lies 0.26 ± 0.05 V from that of the stack with no layer, for an unknown cause. So the zero of these shifts is unsure by about that much, and those from the blank were mostly more negative than the measured ones.", "threshold_shift_of_all_cells_V": {"mean": -0.338, "standard_error": 0.074, "cells": 128, "mean_from_the_stack_with_no_layer": -0.073}, "r2SCAN": {"vacuum_step_hafnia_less_silica_eV": -1.807, "slab_gap_eV": 3.357, "highest_filled_state_shares": {"Si": 0.01, "O": 0.98, "Hf": 0.01, "Eu": 0.01, "Ga": 0.0}, "lowest_empty_state_shares": {"Si": 0.0, "O": 0.15, "Hf": 0.8, "Eu": 0.03, "Ga": 0.02}, "threshold_shift_V": -0.059, "largest_force_left_eV_per_angstrom": 0.381, "dopants": {"Eu": {"effective_coordination_number": 5.19, "oxygen_bond_angstrom": 2.298, "share_of_its_oxygens_on_Si": 0.63, "share_of_its_oxygens_on_Hf": 0.37}, "Ga": {"effective_coordination_number": 3.94, "oxygen_bond_angstrom": 1.854, "share_of_its_oxygens_on_Si": 0.43, "share_of_its_oxygens_on_Hf": 0.29}}, "Si_O_Si_bridges": 41, "oxygens_on_one_Si": 15, "O_O_bonds": 0}, "structure_from_the_learned_potentials": {"cell_angstrom": [10.5, 10.5, 29.0], "elements": "Si O O O O Si O Si O O O O O O O O Si O O O O Si Si O Si Si Si Si O O O O O O O O O Si O O O Si Si O O O Si O Si Si Si Si O O Si O O O O O O O Si Si O O Si Si O Si O O O O O O O Hf O O O O O O Hf Hf Hf Hf Hf Hf Hf O O Hf Hf Hf Hf Hf Hf Hf Hf Hf Hf O O O O O Hf O O O Hf O O Hf O O O O O O O O O O O O O Hf O O Hf O O O O O Hf O O O O O O Eu Eu O O Eu Ga O Eu O Ga O O O O Eu O O Eu O", "tags": "00000110011001011111111110001000100000011011111001110100100101001111111022111212111212111222212111111221221221112122111222122212221122221112211211111111111111111111", "positions_angstrom": [[9.438, 1.567, 7.335], [3.667, 6.087, 7.495], [10.252, 8.343, 5.715], [7.912, 2.169, 7.488], [0.241, 3.894, 8.616], [8.899, 0.31, 12.478], [9.162, 1.411, 16.136], [0.986, 3.529, 7.243], [6.335, 0.138, 7.25], [6.615, 6.074, 11.883], [3.895, 2.581, 10.884], [3.45, 8.221, 9.018], [4.907, 9.695, 5.358], [1.37, 2.152, 10.707], [9.073, 8.654, 8.214], [1.725, 6.773, 12.518], [1.219, 5.32, 11.962], [4.195, 1.951, 14.726], [0.862, 5.463, 10.436], [10.16, 0.347, 11.338], [9.25, 9.535, 13.441], [6.264, 7.14, 10.766], [5.085, 3.304, 15.076], [7.536, 10.431, 11.738], [10.014, 4.888, 9.666], [6.342, 1.71, 7.605], [2.511, 9.424, 8.428], [1.383, 8.343, 5.918], [6.243, 3.745, 14.102], [2.467, 2.821, 7.366], [5.47, 8.047, 7.298], [5.261, 2.635, 6.789], [8.62, 5.989, 14.369], [9.355, 0.16, 6.555], [1.267, 4.969, 6.569], [10.402, 2.577, 6.479], [9.43, 6.233, 8.955], [3.481, 10.419, 5.77], [10.253, 1.352, 8.729], [1.667, 10.207, 9.656], [5.302, 6.567, 9.559], [2.72, 5.62, 6.248], [2.523, 1.528, 14.75], [8.94, 4.187, 10.58], [5.74, 1.706, 9.13], [5.617, 8.452, 11.504], [2.55, 2.612, 11.751], [7.583, 8.795, 5.97], [6.082, 9.27, 6.434], [5.36, 1.872, 10.712], [6.052, 9.853, 12.172], [9.045, 7.682, 9.496], [2.229, 6.995, 5.484], [5.065, 0.453, 11.529], [9.071, 9.065, 6.626], [2.196, 9.582, 5.2], [2.428, 1.673, 13.066], [1.453, 8.596, 7.524], [3.56, 4.339, 5.582], [7.531, 7.758, 10.0], [3.37, 10.364, 7.41], [10.022, 8.105, 10.696], [4.518, 7.212, 8.307], [3.714, 2.834, 6.269], [9.885, 3.648, 14.968], [10.33, 4.912, 12.751], [9.753, 2.026, 14.756], [9.971, 5.151, 14.3], [6.508, 2.689, 11.392], [0.578, 0.932, 10.039], [4.009, 4.625, 15.273], [3.457, 1.497, 5.339], [0.464, 9.802, 21.774], [3.968, 2.028, 21.982], [0.654, 8.686, 18.065], [9.294, 0.696, 19.729], [5.699, 8.673, 20.081], [7.467, 0.556, 23.363], [3.281, 3.884, 18.014], [7.463, 9.801, 21.776], [7.404, 0.97, 18.082], [5.69, 3.723, 19.902], [2.149, 3.324, 20.146], [5.715, 6.962, 23.794], [5.89, 2.252, 18.323], [3.966, 0.554, 23.361], [9.234, 2.025, 18.149], [7.481, 10.15, 19.681], [2.27, 7.337, 18.465], [2.215, 8.393, 22.258], [9.216, 3.146, 22.278], [9.214, 4.52, 23.747], [2.216, 1.706, 23.798], [9.225, 7.49, 18.303], [5.715, 8.392, 22.258], [0.542, 10.032, 19.634], [2.208, 2.086, 18.309], [5.813, 7.673, 18.254], [7.691, 4.717, 19.663], [3.772, 4.717, 19.722], [4.037, 10.163, 19.624], [7.464, 5.812, 23.373], [3.964, 5.813, 23.372], [4.053, 1.219, 18.15], [9.214, 6.961, 23.793], [5.714, 9.767, 23.725], [0.622, 1.187, 14.579], [2.213, 4.52, 23.747], [5.716, 3.144, 22.279], [0.806, 5.804, 14.972], [7.303, 6.285, 18.415], [2.236, 0.678, 19.844], [0.465, 5.812, 23.371], [3.749, 7.644, 14.408], [3.963, 4.552, 21.793], [0.466, 0.556, 23.361], [7.742, 3.457, 18.155], [9.311, 5.955, 19.815], [6.086, 9.575, 13.817], [0.464, 4.554, 21.792], [5.715, 4.52, 23.747], [7.466, 4.554, 21.792], [2.311, 8.669, 20.075], [0.465, 2.031, 21.983], [9.218, 9.765, 23.726], [2.214, 6.962, 23.792], [5.749, 0.755, 19.964], [3.965, 7.276, 21.976], [0.464, 7.275, 21.975], [9.215, 8.391, 22.258], [4.364, 6.407, 18.849], [9.287, 3.398, 20.137], [2.217, 3.144, 22.278], [9.216, 1.704, 23.8], [7.465, 7.275, 21.975], [7.467, 2.03, 21.984], [8.882, 1.709, 13.368], [0.547, 6.132, 17.994], [0.434, 4.746, 19.649], [5.718, 1.705, 23.8], [2.216, 9.767, 23.727], [2.123, 5.928, 19.938], [9.312, 8.65, 20.025], [3.96, 9.801, 21.773], [5.62, 2.98, 16.576], [4.509, 9.498, 15.416], [0.687, 8.847, 12.173], [2.643, 10.476, 15.336], [0.442, 3.416, 18.055], [7.532, 4.196, 12.313], [4.422, 6.37, 15.585], [7.509, 8.819, 18.194], [7.876, 7.99, 14.662], [2.293, 4.147, 12.256], [1.979, 7.15, 14.361], [4.105, 8.957, 17.888], [0.58, 0.796, 17.911], [5.831, 7.516, 16.11], [2.12, 2.464, 16.086], [0.294, 9.883, 15.964], [9.172, 8.225, 16.325], [2.833, 6.654, 16.617], [1.828, 4.588, 16.47], [0.95, 8.598, 14.355]]}, "structure_after_r2SCAN": {"cell_angstrom": [10.5, 10.5, 29.0], "elements": "Si O O O O Si O Si O O O O O O O O Si O O O O Si Si O Si Si Si Si O O O O O O O O O Si O O O Si Si O O O Si O Si Si Si Si O O Si O O O O O O O Si Si O O Si Si O Si O O O O O O O Hf O O O O O O Hf Hf Hf Hf Hf Hf Hf O O Hf Hf Hf Hf Hf Hf Hf Hf Hf Hf O O O O O Hf O O O Hf O O Hf O O O O O O O O O O O O O Hf O O Hf O O O O O Hf O O O O O O Eu Eu O O Eu Ga O Eu O Ga O O O O Eu O O Eu O", "tags": "00000110011001011111111110001000100000011011111001110100100101001111111022111212111212111222212111111221221221112122111222122212221122221112211211111111111111111111", "positions_angstrom": [[9.438, 1.567, 7.335], [3.667, 6.087, 7.495], [10.252, 8.343, 5.715], [7.912, 2.169, 7.488], [0.241, 3.894, 8.616], [9.191, 0.42, 12.502], [9.734, 1.725, 15.913], [0.986, 3.529, 7.243], [6.335, 0.138, 7.25], [6.641, 6.455, 12.073], [3.998, 2.579, 10.532], [3.45, 8.221, 9.018], [4.907, 9.695, 5.358], [1.494, 2.25, 10.638], [9.073, 8.654, 8.214], [2.475, 6.97, 11.998], [1.754, 5.585, 11.538], [4.654, 1.795, 14.651], [1.204, 5.679, 10.054], [10.37, 0.398, 11.3], [9.504, 9.764, 13.591], [6.232, 7.355, 10.81], [5.518, 3.211, 14.914], [7.845, 10.557, 11.699], [10.223, 5.002, 9.655], [6.342, 1.71, 7.605], [2.511, 9.424, 8.428], [1.383, 8.343, 5.918], [6.718, 3.512, 13.947], [2.467, 2.821, 7.366], [5.47, 8.047, 7.298], [5.261, 2.635, 6.789], [9.042, 5.948, 14.071], [9.355, 0.16, 6.555], [1.267, 4.969, 6.569], [10.402, 2.577, 6.479], [9.43, 6.233, 8.955], [3.481, 10.419, 5.77], [10.253, 1.352, 8.729], [1.728, 10.256, 9.646], [5.272, 6.664, 9.647], [2.72, 5.62, 6.248], [2.903, 1.548, 14.518], [9.361, 4.311, 10.78], [5.908, 1.628, 9.141], [5.692, 8.807, 11.344], [2.782, 2.744, 11.522], [7.583, 8.795, 5.97], [6.082, 9.27, 6.434], [5.534, 2.096, 10.633], [6.324, 10.081, 12.131], [9.033, 7.685, 9.488], [2.229, 6.995, 5.484], [5.413, 0.826, 11.683], [9.071, 9.065, 6.626], [2.196, 9.582, 5.2], [2.933, 1.962, 12.908], [1.453, 8.596, 7.524], [3.56, 4.339, 5.582], [7.524, 7.764, 9.96], [3.37, 10.364, 7.41], [9.998, 8.098, 10.704], [4.518, 7.212, 8.307], [3.714, 2.834, 6.269], [10.647, 3.849, 14.559], [10.921, 5.486, 12.442], [10.278, 2.246, 14.492], [10.535, 5.394, 13.973], [6.521, 3.224, 11.08], [0.657, 1.052, 10.006], [4.507, 4.589, 14.962], [3.457, 1.497, 5.339], [1.09, 9.818, 21.461], [4.594, 2.044, 21.669], [1.227, 8.676, 17.783], [9.889, 0.687, 19.482], [6.331, 8.689, 19.793], [8.093, 0.572, 23.05], [3.817, 3.889, 17.724], [8.089, 9.818, 21.462], [8.031, 0.969, 17.805], [6.293, 3.698, 19.64], [2.762, 3.317, 19.864], [6.341, 6.979, 23.48], [6.514, 2.232, 18.094], [4.592, 0.57, 23.048], [9.847, 2.065, 17.94], [8.091, 10.133, 19.379], [2.84, 7.348, 18.21], [2.841, 8.409, 21.945], [9.842, 3.162, 21.965], [9.84, 4.536, 23.434], [2.843, 1.722, 23.485], [9.823, 7.473, 18.018], [6.342, 8.409, 21.945], [1.127, 10.042, 19.321], [2.794, 2.09, 18.003], [6.414, 7.646, 17.981], [8.29, 4.733, 19.376], [4.381, 4.704, 19.406], [4.628, 10.162, 19.341], [8.091, 5.828, 23.06], [4.591, 5.829, 23.059], [4.654, 1.169, 17.823], [9.841, 6.978, 23.48], [6.34, 9.783, 23.412], [1.085, 1.317, 14.251], [2.839, 4.536, 23.434], [6.343, 3.161, 21.966], [1.331, 6.108, 14.698], [7.915, 6.293, 18.154], [2.836, 0.673, 19.516], [1.091, 5.828, 23.058], [4.206, 7.742, 14.276], [4.59, 4.569, 21.48], [1.092, 0.572, 23.048], [8.307, 3.457, 17.905], [9.912, 5.938, 19.523], [6.457, 9.678, 13.725], [1.09, 4.57, 21.479], [6.341, 4.537, 23.434], [8.092, 4.571, 21.479], [2.921, 8.686, 19.801], [1.092, 2.047, 21.67], [9.844, 9.781, 23.413], [2.84, 6.978, 23.478], [6.348, 0.755, 19.662], [4.592, 7.292, 21.663], [1.09, 7.292, 21.662], [9.842, 8.408, 21.945], [5.064, 6.392, 18.692], [9.89, 3.402, 19.847], [2.843, 3.161, 21.965], [9.842, 1.721, 23.487], [8.091, 7.292, 21.662], [8.094, 2.046, 21.671], [9.268, 1.906, 13.222], [1.13, 6.137, 17.736], [1.051, 4.76, 19.374], [6.344, 1.721, 23.487], [2.843, 9.784, 23.414], [2.743, 5.919, 19.64], [9.899, 8.653, 19.734], [4.587, 9.817, 21.46], [6.098, 3.01, 16.408], [4.926, 9.751, 15.362], [1.181, 8.89, 11.611], [2.955, 10.473, 15.063], [1.021, 3.428, 17.815], [7.7, 4.491, 12.252], [4.903, 6.377, 15.323], [8.097, 8.822, 17.883], [8.207, 7.97, 14.432], [2.658, 4.312, 11.894], [2.498, 7.346, 13.868], [4.682, 8.937, 17.654], [1.12, 0.813, 17.646], [6.366, 7.438, 15.879], [2.594, 2.446, 15.884], [0.647, 9.884, 15.542], [9.716, 8.073, 16.048], [3.491, 6.571, 16.527], [2.28, 4.646, 16.15], [1.383, 8.745, 13.773]]}, "run_times": ["melt and quench of 2 cells with the learned potential PET-MAD, 64 runs (164 atoms): 2,820 to 4,438 s each on 4 vCPUs (AMD EPYC, Intel Xeon).", "r²SCAN relaxation in VASP, 128 runs (164 atoms): 998 to 4,667 s each on 16 vCPUs (AMD EPYC, Intel Xeon).", "HSE06 single point in VASP, 4 runs (164 atoms): 1,735 to 1,908 s each on 16 vCPUs (AMD EPYC, Intel Xeon)."]}